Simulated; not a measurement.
{"formula": "MgSnN2", "space_group": "I-42d", "property": "point defect", "of": {"defect": "Al on Sn's site"}, "method": {"name": "HSE06 supercell at one k-point, with the atoms held where r²SCAN left them after a search in PBEsol, and corrected for its size", "program": "VASP 6.6.1, with our DFT code for the band gap and the permittivities, and pydefect 0.10.1 for the correction", "known_error": "Only two deep acceptors' levels were checked, which were 0.06 and 0.13 eV deeper than measured; it binds localised holes less deeply than our study in r²SCAN, by up to 2 eV in the widest gaps."}, "notes": ["Charges from +1 to −1 were calculated, in a supercell of 64 atoms whose images lie 9.7 Å apart. There, at one mean-value k-point, away from Γ, VASP relaxed ten defect structures with PBEsol, and then, with r²SCAN, the best at each charge that the defect held. A relaxation stops, often at its first step in the second functional, once it is predicted to gain under 4 meV more in the first or 8 meV in the second, and that gain is counted. One that runs out of steps may have up to 50 meV left. The size correction (after Kumagai and Oba) uses a static permittivity of 9.3 to 10.2 by axis.", "Only the nearest neighbours are listed, so longer bonds may be left out.", "The remaining notes are on the crystal's structure and ground state.", "The gap in r²SCAN is typically 20 to 30% too narrow, by our tests."], "values": {"host_band_gap_eV": 2.18, "stable_charges": [0, -1], "further_charges_may_be_stable": true, "transition_levels": [{"charges": "0/-1", "above_valence_band_eV": 0.57, "below_conduction_band_eV": 1.6}]}, "structure": {"cell": {"a": 4.83, "c": 9.564}, "sites": [["Mg", "4a", 0, 0, 0], ["Sn", "4b", 0, 0, 0.5], ["N", "8d", 0.254, 0.25, 0.125]], "relaxed_in": "r²SCAN", "starting_structure": "a calculated one from the Open Quantum Materials Database"}, "ground_state": {"method": "r²SCAN", "program": "our DFT code", "energy_above_hull_meV_per_atom": 21, "magnetic_order": "none"}, "notes_on_the_results": {"notes": ["VASP then ran HSE06 on two of the defect's structures and on the perfect cell, with the atoms held. Those are the states that were stable in r²SCAN or might become so, and the hybrid hasn't tested any other charge. The valence-band top is the perfect cell's highest level, moved by r²SCAN's step from its k-point to the true top, and the gap of 2.2 eV is HSE06's by our DFT code. These values leave out spin–orbit coupling, which hardly changes the ground state's gap.", "As the Fermi level rises through the gap, the defect's charge goes from 0 to −1. (0/−1) lies 0.57 eV above the valence-band top and 1.60 eV below the conduction-band bottom. No positive state was found to be stable in the gap (but no starting structure put a second hole into the first one's distortion).", "Counting from the valence-band top, the study from r²SCAN's energies, in the same gap, has (0/−1) at 0.71 eV. That study's energy at a charge of 0 isn't plain r²SCAN's, whose self-interaction tends to spread a carrier. The trapped hole's energy is taken from its orbital, as calculated in the same structure without that carrier.", "At a charge of −1, it has 4 N at 1.92 Å, where Sn had 4 N at 2.07 Å. At a charge of 0, with one unpaired electron and 76% of the atoms' spin on two N, it has 4 N at 1.89 to 1.94 Å, where Sn had 4 N at 2.07 Å.", "With self-interaction taken out, the study in r²SCAN traps a hole 0.71 eV from the valence-band top, at a charge of 0. Methods can differ by half an eV or more on such a carrier, even on one structure.", "The remaining notes are on the crystal's structure and ground state.", "The crystal lies 21 meV per atom above another structure of this formula, one from the Materials Project in space group Pna2_1."]}, "run_times": {"this_property": ["Our DFT code, HSE06 single point (8 atoms, 147 k-points): 7.6 min on 16 vCPUs (AMD EPYC).", "Our DFT code, r²SCAN single point with band energies (8 atoms, 6×6×6 k-mesh, bands at 4 k-points): 8 s on 4 vCPUs (AMD EPYC).", "Our DFT code, r²SCAN DFPT Γ-point phonons, permittivity and Born charges with their ground state (8 atoms, 200 k-points, further k-points of its own for the field's response): 28 s on 16 vCPUs (AMD EPYC).", "pydefect, finite-size charge corrections, 13 runs: 2 to 4 s each on 4 vCPUs, summing to 30 s.", "Its runs, timed or not, include those on the perfect crystal, and the semilocal search for the defect's structures."]}}